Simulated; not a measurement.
{"formula": "Sb2S3", "space_group": "Pnma", "property": "the optical frequencies, with the atoms that move in each", "method": {"name": "lattice dynamics at Γ, starting from the crystal as relaxed in rev-vdW-DF2", "program": "VASP 6.6.1", "run_in": "rev-vdW-DF2", "as_run": ["VASP calculated the vibrations at Γ from displacements in rev-vdW-DF2, for the relaxed crystal."], "in_general": "The harmonic frequencies at the zone centre of the primitive cell are calculated in the ground state's own method and magnetic order, for a metal or an insulator. They leave out the longitudinal shift, anharmonicity and the rest of the zone, so they can't show that a crystal is stable. Against 15 or more crystals' measurements, r²SCAN's and HSE06's highest frequency was typically 2 or 3% off, more if soft. Our DFT code gives the force constants, or VASP the forces on displaced atoms, from which our own scripts take them. The scripts impose the crystal's symmetry and the acoustic sum rule, and find the modes."}, "notes": ["VASP calculated the vibrations at Γ from displacements in rev-vdW-DF2, for the relaxed crystal."], "values": {"lowest_optical_vibration_at_Γ_in_cm⁻¹": 24, "highest_vibration_at_Γ_without_the_longitudinal_shift_in_cm⁻¹": 320}, "structure": {"cell": {"a": 11.385, "b": 3.872, "c": 11.099}, "sites": [["Sb", "4c", 0.0245, 0.25, 0.1731], ["Sb", "4c", 0.3487, 0.25, 0.9649], ["S", "4c", 0.0499, 0.25, 0.6258], ["S", "4c", 0.2089, 0.25, 0.3073], ["S", "4c", 0.3753, 0.25, 0.559]], "relaxed_in": "rev-vdW-DF2", "starting_structure": "a measured one from the Crystallography Open Database"}, "notes_on_the_results": {"notes": ["Optical vibrations at Γ in cm⁻¹, each with the element that has the largest share of its kinetic energy: 24 (81% Sb), 33 (80% Sb), 41 (97% Sb), 43 (97% Sb), 45 (87% Sb), 48 (75% Sb), 50 (89% Sb), 53 (91% Sb), 55 (91% Sb), 62 (90% Sb), 62 (90% Sb), 64 (75% Sb), 71 (84% Sb), 72 (81% Sb), 75 (55% Sb), 82 (56% Sb), 91 (79% Sb), 101 (85% Sb), 110 (72% S), 111 (82% Sb), 118 (90% Sb), 121 (54% S), 123 (81% S), 124 (85% Sb), 127 (67% S), 157 (97% S), 157 (97% S), 178 (99% S), 184 (96% S), 185 (99% S), 186 (96% S), 192 (93% S), 197 (94% S), 198 (86% S), 199 (98% S), 200 (85% S), 202 (99% S), 212 (92% S), 214 (91% S), 223 (95% S), 225 (95% S), 237 (84% S), 240 (89% S), 247 (86% S), 247 (81% S), 248 (87% S), 252 (88% S), 262 (85% S), 276 (85% S), 277 (93% S), 283 (88% S), 290 (88% S), 293 (85% S), 293 (84% S), 294 (84% S), 305 (79% S), 320 (80% S). In a polar crystal these are the transverse frequencies.", "Each element's frequency in cm⁻¹, if one of its atoms moved in every primitive cell, all in step, with the other atoms held, as a root mean square over sites and directions: Sb 116 and S 215. That leaves out the forces between an atom and its own copies, the nearest 3.9 Å away, so an atom that moved alone could be far faster. The root mean square of all the frequencies at Γ, with the three acoustic ones as zero, is 182 cm⁻¹."]}, "run_times": {"this_calculation": ["VASP, rev-vdW-DF2 forces in one displaced cell for Γ phonons, 40 runs (20 atoms): from 4.6 min (48 k-points) to 32 min (216 k-points) on 16 vCPUs, summing to 9.3 h."]}}